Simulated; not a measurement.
{"property": "XPS core-level shifts at a defect", "host": "zinc-blende ZnSe", "formula": "ZnSe", "space_group": "F-43m", "defect": "N on a site of Se", "symbol": "N_Se(-1)", "charge": -1, "series": ["Core-level shifts of the host's atoms around a guest on a site of Se in zinc-blende ZnSe"], "method": "Every value is calculated by DFT, and not measured, in the plane-wave PAW program VASP 6.6.1. The cell has 216 sites, on a lattice from r²SCAN in our DFT code, with one mean-value k-point, a cutoff of 410 eV, a finer grid for the density than usual and the PAW files N, Se_GW and Zn. The start is the lowest state of this charge in an earlier search of many sites, shapes and spins, in r²SCAN and HSE06. Its relaxation is in the meta-GGA r²SCAN, as a closed shell. That state's bonds, charges and core levels are used to choose at most three atoms, within 5.5 Å of the defect. On that structure, r²SCAN, the screened hybrid HSE06 and the GGA PBEsol give each one's binding energy as the difference of two total energies (ΔSCF), without and with a whole core hole. Its electron leaves the cell, the valence electrons relax, and the atoms and the other core electrons are held. The hole has no spin, and there is no spin–orbit coupling. Such an energy holds a constant of the PAW file, so only its shift is given, from a reference in the same supercell. Our own code aligns each cell with the perfect one by its far atoms' core levels, and takes out the potential of a charged defect's images, as Kumagai and Oba's point charges (Phys. Rev. B 89, 195205) in the crystal's calculated static permittivity. Bader charges are from critic2, with the smooth valence density summed in the whole density's basins, so they can differ from all-electron ones. The warm-ups start from neutral atoms' density, which in a charged cell draws a harmless warning from VASP's mixer (BRMIX).", "definitions": "A positive shift is to a higher binding energy. It's that between two peaks of one sample, with one Fermi level, in the limit of few defects. A defect that moves the Fermi level also moves all the peaks together, which isn't counted. A charged defect's own potential is counted, with no screening by free carriers or by a nearby defect of the other sign. The initial-state part is from the Kohn–Sham core level in the ground state, and the screening part is the rest, which is negative where the electrons screen the hole better than at the reference. The final state is the one that an SCF with a closed shell reached, and there are no satellites, widths or intensities. Few atoms lie beside a dilute defect, so a shift doesn't show that its peak could be seen. A small v is a vacancy.", "lab_check": "This method missed its lab check, whose mark was a mean miss of 25%. On 36 shifts of a host's atom with one or two known bonds changed, r²SCAN's mean miss was 0.63 eV, or 56% of the measured shifts' mean size (59% in HSE06 and 52% in PBEsol). Of the 34 that were measured at 0.3 eV or more, it gave 33 the right sign and 1 almost no shift, but it gave the smaller shift of Si–H in silicon the wrong sign. All are lines of O, C, Si, Ge or As, so no metal's line was checked, and none was measured at a lone defect in a bulk crystal. They are of the same bond at a surface, at an interface or in a film, where its strain, screening and charge differ. Our shift was too large in 13 of the 14 where our defect was charged (mostly O–H), and too small in 15 of the 22 where it was neutral. On 6 shifts between two forms of a guest, mostly in heavily doped or implanted samples, r²SCAN's mean miss was 2.55 eV (89%), with every sign right. Most of that miss is from two shifts in SiO₂ between forms of opposite charge, which it made about 2.5 times too large.", "known_error": "In our tests in r²SCAN, a cell about twice as large moved 35 shifts at 16 charged defects by a mean 0.02 eV (1.5% of their mean size) and at most 0.08, and 12 shifts at 6 neutral ones by a mean 0.04 eV (6%) and at most 0.15, at a deep defect in silicon. A cutoff of 600 eV with harder PAW files for the light elements moved 20 shifts by a mean 0.01 eV (0.7%). Like atoms' core levels in the perfect cells differ by up to 0.04 eV, and mostly by under 0.01, so a shift of under 0.1 eV means little. Searching 61 defects again, with three times the random moves, found a lower state at 7 of their 183 stable charges (4%).", "notes": ["N's own line isn't given, as this defect is the reference for N's other forms in this crystal."], "lines": [{"line": "Zn 2p", "atom": "Zn3", "which": "the Zn whose bonds the defect changes most, or one of several such, which is on or near a site of its own, 2.0 Å from the nearest part of the defect", "neighbours_in_r²SCAN": "1 N at 1.96 Å and 3 Se at 2.55 Å", "Bader_charge_in_r²SCAN_e": 0.92, "against": "the line of Zn in the perfect crystal", "shift_eV": {"r²SCAN": -0.68, "HSE06": -0.7, "PBEsol": -0.64}, "agreement_between_methods": "The three methods agree on the sign. They span 0.06 eV, or 9% of their mean size.", "parts_in_r²SCAN_eV": {"initial_state": -0.76, "screening": 0.08}, "alignment_and_images_included_in_r²SCAN_eV": -0.27, "reference_sites_in_r²SCAN": [{"neighbours": "4 Se at 2.45 Å", "Bader_charge_e": 0.81}]}, {"line": "Se 3d", "atom": "Se6", "which": "of the Se at and around the defect, the one with the largest initial-state shift, which is on or near a site of its own, 3.9 Å from the nearest part of the defect", "neighbours_in_r²SCAN": "4 Zn at 2.44 to 2.55 Å", "Bader_charge_in_r²SCAN_e": -0.82, "against": "the line of Se in the perfect crystal", "shift_eV": {"r²SCAN": -0.42, "HSE06": -0.42, "PBEsol": -0.39}, "agreement_between_methods": "The three methods agree on the sign. They span 0.03 eV, or 7% of their mean size.", "parts_in_r²SCAN_eV": {"initial_state": -0.4, "screening": -0.02}, "alignment_and_images_included_in_r²SCAN_eV": -0.26, "reference_sites_in_r²SCAN": [{"neighbours": "4 Zn at 2.45 Å", "Bader_charge_e": -0.81}]}], "structure_in_r²SCAN": {"shape": "One N lies on a 4-fold site of Se, with 4 Zn at 1.96 Å.", "largest_force_eV_per_Å": 0.03, "triplet_above_the_closed_shell_at_this_structure_and_k_point_eV": 2.37, "nearest_and_most_shifted_atoms": {"columns": "atom, x, y and z (Å from the defect's middle), Bader charge (e), and initial-state shift (eV; Se 3d and Zn 2p) from its own site in the perfect crystal, or for one of the defect's own atoms from its reference", "rows": ["N1 0.000 0.000 0.000 -1.44 –", "Zn2 1.132 1.134 -1.132 +0.92 -0.76", "Zn3 -1.133 -1.133 -1.132 +0.92 -0.76", "Zn4 -1.134 1.132 1.132 +0.92 -0.76", "Zn5 1.132 -1.133 1.133 +0.92 -0.76", "Se6 -2.757 -2.756 -0.023 -0.82 -0.40", "Se7 -0.023 2.757 2.757 -0.82 -0.40", "Se8 -2.757 0.023 2.757 -0.82 -0.40", "Se9 0.023 -2.757 2.757 -0.82 -0.40", "Se10 2.757 -2.757 0.023 -0.82 -0.40", "Se11 -2.757 -0.022 -2.757 -0.82 -0.40", "Se12 -2.757 2.757 0.023 -0.82 -0.40", "Se13 -0.023 -2.757 -2.757 -0.82 -0.40", "Se14 2.757 -0.022 2.757 -0.82 -0.40", "Se15 2.757 0.022 -2.757 -0.82 -0.40", "Se16 2.757 2.758 -0.022 -0.82 -0.40"]}, "primitive_cell_Å": ["2.8333 -2.8333 0.0000", "-2.8333 0.0000 -2.8333", "2.8333 2.8333 0.0000"], "supercell_matrix": [[-3, 0, 3], [-3, 0, -3], [-3, -6, -3]], "nearest_image_Å": 17}, "run_times": ["r²SCAN relaxation in VASP, with core levels and a triplet's single point (216 atoms): 3,584 s on 16 vCPUs (AMD EPYC).", "r²SCAN relaxation of the perfect cell in VASP, with core levels (216 atoms): 1,062 s on 16 vCPUs (Intel Xeon).", "r²SCAN single point in VASP, and its Bader charges in critic2, 2 runs (216 atoms): 980 to 1,300 s each on 16 vCPUs (AMD EPYC, Intel Xeon).", "r²SCAN single points without a core hole and with each, in VASP, from a semilocal warm-up, 3 runs (216 atoms): 1,565 to 4,017 s each on 16 vCPUs (Intel Xeon).", "HSE06 single point without a core hole, in VASP, from a semilocal warm-up, 2 runs (216 atoms): 6,850 to 9,013 s each on 16 vCPUs (AMD EPYC, Intel Xeon).", "HSE06 single point with a core hole, in VASP, from a semilocal warm-up, 4 runs (216 atoms): 5,053 to 8,320 s each on 16 vCPUs (AMD EPYC, Intel Xeon).", "PBEsol single points without a core hole and with each, in VASP, from a semilocal warm-up, 3 runs (216 atoms): 1,057 to 1,810 s each on 16 vCPUs (AMD EPYC, Intel Xeon).", "PBEsol single point without a core hole, in VASP, from a semilocal warm-up (216 atoms): 581 s on 16 vCPUs (Intel Xeon)."]}